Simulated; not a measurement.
{"formula": "Rb2PaTe3O12", "space_group": "R-3m", "property": "orbital make-up of the electronic states", "method": {"name": "r²SCAN, with Löwdin's projections of the states", "program": "our DFT code", "known_error": "In our tests on 61 crystals, our DFT code and VASP agreed within 0.05 eV on a centre and 1 point on a share nine times in ten, but another choice of orbitals often changes a share by 10 to 60% of itself, and typically moves a centre by 0.1 eV, or by 0.3 for an early metal's d and 0.7 for a metal's p."}, "notes": ["Our DFT code projects the states on free atoms' orbitals, made orthogonal by Löwdin's method, and our own script averages over energy, so counts and shares are approximate.", "A shell's centre is the mean energy of the middle 80% of its filled states, over all its element's atoms, and its marks are the means around their 10% and 90% points. Its count includes its share of the bonds, so a formally empty shell has one too.", "What a shell has below the lowest energy that is counted, as in the 2s bands of N, O and F, is left out, so its count can be short.", "Energies are from the Fermi level, and states are counted down to −12 eV, or −17 for Rb 4p and Te 5s. A shell may have gaps between its marks, so its centre is a mean and needn't be a level. Weight in a distant band can pull a mark far out, and the centre too.", "In reality the 5f states of Pa are much changed by spin–orbit coupling and by correlation, which are left out, so their figures are only a rough guide.", "Densities of states are of both spins, and are converged to about 5%, except beside narrow peaks and in dips. Those at the Fermi level are averaged over about 0.1 eV, so beside a steep edge they take in its tail.", "The empty d shell of Rb isn't projected on, though those of Ca, Sr and Ba are. So the other atoms' figures take in part of that weight, and can read up to about a fifth higher than they would beside one of those three.", "The rest of the states lies in shells that aren't named, such as most elements' outer s, or in no orbital, as between the atoms. Most metals' empty p shells aren't projected on, so their neighbours' counts and shares take in part of that weight.", "The d shell of Pa is wide enough to take in part of the neighbours' states, so its weight in the filled states and at the Fermi level can be too high.", "These states are calculated without spin–orbit coupling, which would split Rb 4p and Te 5p.", "The remaining notes are on the crystal's structure and ground state.", "Few compounds of Pa have been made, so a missing competing phase is likelier than usual."], "caution": "The crystal's structure or ground state is in some doubt; see the notes after the results.", "structure": {"cell": {"a": 7.357, "c": 19.043}, "sites": [["Rb", "6c", 0, 0, 0.3873], ["Pa", "3a", 0, 0, 0], ["Te", "9d", 0.5, 0, 0.5], ["O", "18h", 0.1306, 0.8694, 0.183], ["O", "18h", 0.1376, 0.8624, 0.9332]], "relaxed_in": "r²SCAN", "starting_structure": "a calculated one from the Alexandria database"}, "values": {"filled_shells": {"Rb 4p": {"electrons_per_atom": 6.0, "centre_eV": -11.52, "lower_mark_eV": -11.6, "upper_mark_eV": -11.4}, "Pa 6d": {"electrons_per_atom": 1.6, "centre_eV": -5.5, "lower_mark_eV": -8.0, "upper_mark_eV": -3.7}, "Pa 5f": {"electrons_per_atom": 1.5, "centre_eV": -4.1, "lower_mark_eV": -6.5, "upper_mark_eV": -1.8}, "Te 5s": {"electrons_per_atom": 0.8, "centre_eV": -11.1, "lower_mark_eV": -13.4, "upper_mark_eV": -1.9}, "Te 5p": {"electrons_per_atom": 1.2, "centre_eV": -7.86, "lower_mark_eV": -9.8, "upper_mark_eV": -5.6}, "O 2p": {"electrons_per_atom": 4.8, "centre_eV": -4.65, "lower_mark_eV": -7.8, "upper_mark_eV": -3.1}}, "states_at_the_fermi_level_per_eV_per_atom": 0.081, "mean_states_per_eV_per_atom_in_ranges_from_the_fermi_level": {"−1.5 to 0 eV": 0.037, "−0.3 to 0 eV": 0.081, "0 to 0.3 eV": 0.089, "0 to 1.5 eV": 0.19}, "shares_at_the_fermi_level_percent": {"O 2p": 37, "Te 5s": 30, "Pa 5f": 13, "Te 5p": 3, "Pa 6d": 3, "the rest": 13}, "states_at_the_fermi_level_per_eV_per_atom_of_its_element": {"Pa 6d": 0.045, "Pa 5f": 0.19, "Te 5s": 0.15, "Te 5p": 0.016, "O 2p": 0.045}}, "ground_state": {"method": "r²SCAN", "program": "our DFT code", "energy_above_hull_meV_per_atom": 0, "magnetic_order": "none"}, "notes_on_the_results": {"notes": ["Within 1.5 eV of the Fermi level the density of states, per eV and atom and averaged over about 0.1 eV, is highest (0.73) at +1.30 eV. It stays above half of that from +1.18 to +1.43 eV. Unaveraged, it is under 0.002, as in a gap or a very light band, from about −2.52 to −0.72 eV.", "The remaining notes are on the crystal's structure and ground state.", "The ground state's Fermi level lies about 0.7 eV above a gap of about 1.8 eV, with 1 electron between them for every 18 atoms.", "By the formula's charges, its Te has a partly filled s shell, so in the real crystal those ions may split into two valences and open a gap. In our tests BaBiO₃, SrBiO₃ and BiO₂ were metals with one Bi site, but had gaps in lower forms with two."]}, "run_times": {"this_property": ["Our DFT code, r²SCAN single point with density of states (18 atoms, 6×6×6 k-mesh, 11×11×11 k-mesh for the density of states): 38 s on 16 vCPUs (Intel Xeon)."]}}